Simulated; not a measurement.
{"formula": "LiAgCu2Br4", "space_group": "I-42m", "property": "spin–orbit splittings at the band edges", "method": {"name": "r²SCAN with spin–orbit coupling", "program": "dft", "known_error": "In our tests on 11 semiconductors with no atom heavier than tellurium, r²SCAN's split-off energies were typically 5% under the measured ones (in Carrier and Wei, arXiv:cond-mat/0403409), while its gaps are usually too narrow, and its spin splittings have had only one test against measurement (Sakano et al., arXiv:1205.3005)."}, "notes": ["The bands, and so the gap, were made self-consistent with spin–orbit coupling, with no atom moved.", "The remaining notes are on the crystal's structure and ground state.", "r²SCAN binds monovalent Cu in halides too weakly against divalent Cu and the metal, by 0.3 to 0.5 eV for each Cu atom in our tests against measurement. So it makes the real CuCl, CuBr and CuI unstable, and halides with less Cu too stable.", "r²SCAN+rVV10 puts Cu's and Ag's filled d levels too high, so such a compound's gap is typically 1 to 2 eV too narrow, and can close."], "caution": "Some of these results are doubtful; see the notes after them.", "values": {"r²SCAN_gap_without_the_coupling_eV": 1.45, "r²SCAN_gap_with_the_coupling_eV": 1.43, "valence_top_at": "Γ", "conduction_bottom_at": "Γ", "valence_spin_splitting_meV": 5, "valence_spin_splitting_coefficient_α_eV_Å": 0.14, "conduction_spin_splitting_meV": 0, "conduction_spin_splitting_coefficient_α_eV_Å": "under 0.05"}, "structure": {"cell": {"a": 5.769, "c": 11.7}, "sites": [["Li", "2a", 0, 0, 0], ["Ag", "2b", 0, 0, 0.5], ["Cu", "4d", 0, 0.5, 0.25], ["Br", "8i", 0.2359, 0.2359, 0.1353]], "relaxed_in": "r²SCAN+rVV10", "starting_structure": "a calculated one from the Alexandria database"}, "ground_state": {"method": "r²SCAN+rVV10", "program": "dft", "energy_above_hull_meV_per_atom": 57, "magnetic_order": "none"}, "notes_on_the_results": {"notes": ["r²SCAN's gap with the coupling, 1.43 eV, is well under HSE06's with spin–orbit coupling, 2.71, which can make the spin splittings many times too large.", "Without the coupling, the valence edge at Γ has three levels within 19 meV. With it, the second pair of levels there lies 4.1 meV lower than the first, and the third 35 meV lower. The closest fit to one threefold level has a split-off energy of 28 meV. That doesn't count as a value, since unrelated levels can fit so small an energy by chance.", "Without the coupling, the conduction edge isn't a threefold level that lies clear of the other bands, so it gets no split-off energy.", "Spins at the valence edge: the band's two branches lie 5.1 meV apart. The edge lies 0.025 Å⁻¹ from Γ, where time reversal makes them meet, and under 1 meV higher than the band there. Near Γ they part by 2αk, with a linear coefficient α of 0.14 eV Å across [0 0 1] and next to nothing along it. The two branches carry next to no spin.", "Spins at the conduction edge: the band's two branches lie within 1 meV of each other. Near Γ they have no splitting that is linear in k, or one with a coefficient under 0.05 eV Å. The fit gives about 0.007, which is too small to be resolved here."]}, "run_times": {"this_property": ["r²SCAN single point, 2 runs (8 atoms): 7 s (75 k-points) and 12 s (200 k-points) on 4 vCPUs (Intel Xeon).", "r²SCAN single point with band energies, 2 runs (8 atoms, 75 k-points): 12 s (bands at 3 k-points) and 19 s (bands at 49 k-points) on 4 vCPUs (Intel Xeon).", "r²SCAN+SOC single point with band energies (8 atoms, 75 k-points, with a search for the band edges over many further k-points): 19 s on 16 vCPUs (Intel Xeon).", "Together these used 8.4 vCPU-minutes."]}}